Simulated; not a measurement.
{"material": "ScRu on Ga₂AsP(001)", "family": "metallic compounds on III–V and II–VI semiconductors", "design": {"semiconductor": "Ga2AsP", "face": "(001)", "contact": "ScRu"}, "name": "ScRu on Ga₂AsP(001)", "semiconductor": "Ga2AsP", "semiconductor_face": "(001)", "contact": "ScRu", "contact_structure": "relaxed from COD 1523180", "contact_space_group": "Pm-3m", "spin": "none, so any magnetic order is left out", "terminating_element": null, "segregated_element": null, "method": "Periodic cells of alternating semiconductor and contact, each with two interfaces and its own orientation of the contact, which takes the strain. The learned potential PET-MAD chose each cell's endings and arrangement. Our DFT code then relaxed all but the semiconductor's middle in r²SCAN (PAW, 480 eV). A barrier joins r²SCAN's Fermi level to the bulk's HSE06 band edges through the electrostatic potential in that middle, with spin–orbit coupling in the valence edge. It and the interface energy are means of the cell's two interfaces. The interface energy is against the bulk semiconductor and the strained contact, whose strain energy is the learned potential's, at the chemical potentials given, which are in the middle of any range that is left free, and against the pure element for any added atoms. That with no reservoir has each cell at the potentials that favour it least, of those that the two crystals allow with the difference between the two mixed elements held as given. A relaxation has settled once its forces are under 0.12 eV/Å and the next step promises under 0.03 eV, or once they are under 0.35 eV/Å and two steps have gained under 0.03 eV.", "check_against_measurements": {"summary": "This method failed its comparison with measurements on such contacts. Against 47 published barriers of cleanly laid contacts on III–V crystals, nearly all pure metals and two on an antimony-covered face, it was 0.30 eV off (root mean square), and 0.19 eV too low on average. The difference between two contacts on one crystal was 0.22 eV off, which is worse than the 0.17 eV of predicting none, though the difference between two semiconductors under one metal did beat that. These compounds, the ordered alloys and interface energies are unchecked. So these values are this method's, and aren't known to be a real contact's.", "properties": {}}, "notes": ["arsenic's chemical potential is against its layers as r²SCAN relaxed them, which lie much further apart than in grey arsenic", "every interface is clean and at 0 K; the search lets the outer 3 to 4 Å of each crystal mix, which for a reactive metal can take up most or all of the contact, as that may be only 11 Å thick", "the search is short and can miss the lowest arrangement, and the barriers have no image lowering or band bending", "the k-mesh is shifted to leave out the zone's centre, so states at a band's very edge aren't sampled; a negative barrier means that the Fermi level lies in the band, and its size is rough", "VASP supplied the band edges' small steps from the k-mesh to the true extrema, and the spin–orbit shift", "the two mixed elements' chemical potentials differ as the energies of formation of GaAs and GaP do, or as nearly as the contact allows", "Ga₂AsP is an ordered crystal, which stands for the alloy with equal parts"], "caution": "Some of these results are doubtful; see the notes after them.", "electron_barrier_eV": 0.8, "hole_barrier_eV": 1.01, "hse06_band_gap_eV": 1.81, "interface_energy_J_per_m2": -0.39, "interface_energy_with_no_reservoir_J_per_m2": 0.26, "values_are": "means over the cells", "cells_without_a_result": 0, "barrier_standard_error_eV": 0.1, "barrier_standard_error_is": "from the difference between a cell's two interfaces", "chemical_potentials_against_the_elements_eV": {"Ga": -0.44, "As": -0.44, "P": -0.59, "Sc": -0.58, "Ru": -0.58}, "cells": [{"contact_face": "(110)", "contact_strains_percent": [6.6, 0.5], "area_angstrom2": 92.7, "formula": "As30Ga54P30Ru35Sc41", "electron_barrier_eV": 0.78, "hole_barrier_eV": 1.03, "interface_energy_J_per_m2": -0.55, "rough_electron_barriers_at_the_semiconductors_upper_and_lower_faces_from_the_field_in_its_middle_eV": [0.61, 0.95], "k_mesh": [4, 2, 1], "largest_force_eV_per_angstrom": 0.048, "relaxation_settled": true, "thickest_mixed_layer_angstrom": 3.2, "contact_atoms": 76, "contact_atoms_over_3.6_angstrom_from_the_semiconductors": 36, "structure_from_the_learned_potential": {"lattice_angstrom": [[0.0, 7.861, 0.0], [-11.791, 0.0, 0.0], [-0.567, -2.444, 39.899]], "species": ["Sc", "Sc", "Sc", "Sc", "Sc", "Ru", "Sc", "Ru", "Ru", "Ru", "Ru", "Ru", "P", "P", "P", "P", "Ru", "P", "P", "Ru", "Sc", "Sc", "Ru", "Sc", "Sc", "Sc", "Ga", "Ga", "Ga", "Ga", "Ga", "Ga", "As", "As", "As", "As", "As", "As", "Ga", "Ga", "Ga", "Ga", "Ga", "Ga", "P", "P", "P", "P", "P", "P", "Ga", "Ga", "Ga", "Ga", "Ga", "Ga", "As", "As", "As", "As", "As", "As", "Ga", "Ga", "Ga", "Ga", "Ga", "Ga", "P", "P", "P", "P", "P", "P", "Ga", "Ga", "Ga", "Ga", "Ga", "Ga", "As", "As", "As", "As", "As", "As", "Ga", "Ga", "Ga", "Ga", "Ga", "Ga", "P", "P", "P", "P", "P", "P", "Ga", "Ga", "Ga", "Ga", "Ga", "Ga", "As", "As", "As", "As", "As", "As", "Ga", "Ga", "Ga", "Ga", "Ga", "Ga", "P", "P", "P", "P", "P", "P", "Sc", "Ga", "Ga", "Ga", "Ga", "Ga", "Ru", "Sc", "As", "As", "As", "Sc", "As", "Sc", "Sc", "Sc", "Ru", "Ga", "As", "As", "Ru", "Sc", "Ru", "Ru", "Sc", "Ru", "Sc", "Sc", "Ru", "Sc", "Ru", "Sc", "Ru", "Ru", "Ru", "Ru", "Ru", "Ru", "Sc", "Sc", "Sc", "Sc", "Sc", "Sc", "Ru", "Ru", "Ru", "Ru", "Ru", "Ru", "Sc", "Sc", "Sc", "Sc", "Sc", "Sc", "Ru", "Ru", "Ru", "Ru", "Ru", "Ru", "Sc", "Sc", "Sc", "Sc", "Sc", "Sc"], "cartesian_positions_angstrom": [[-4.197, 2.945, -15.81], [-2.204, 5.434, -15.738], [-0.514, 0.24, -15.645], [-6.256, 0.401, -15.571], [-8.215, 5.519, -15.478], [-1.412, 2.78, -15.573], [-10.241, 2.899, -15.365], [-3.319, 0.173, -15.46], [-5.12, 5.616, -15.488], [-11.313, 5.464, -15.104], [-7.049, 3.011, -15.251], [-9.276, 0.237, -15.178], [-3.744, 6.429, -13.818], [-10.759, 7.175, -13.627], [-8.323, 3.695, -13.422], [-5.282, 2.313, -13.568], [-3.273, 4.141, -13.517], [-7.657, 7.252, -13.43], [-0.832, 3.788, -13.684], [-11.649, 1.436, -13.306], [-2.596, 1.478, -13.277], [-5.977, 4.953, -13.202], [-5.307, 7.858, -13.057], [-1.244, 6.123, -12.621], [-9.097, 1.426, -12.575], [-9.359, 5.606, -12.105], [-11.153, 3.434, -11.645], [-4.129, 3.881, -11.202], [-6.797, 7.624, -11.095], [-0.659, 0.49, -11.104], [-3.686, 7.795, -11.095], [-6.939, 3.605, -11.076], [-0.05, 5.988, -10.088], [-7.874, 1.709, -9.859], [-7.769, 5.703, -9.822], [-3.902, 1.95, -9.692], [-3.875, 5.828, -9.682], [-0.095, 2.21, -9.565], [-9.888, 5.919, -8.468], [-1.877, 5.921, -8.34], [-5.892, 1.882, -8.308], [-9.865, 1.932, -8.291], [-5.832, 5.835, -8.245], [-2.031, 2.067, -8.158], [-9.826, 7.821, -6.999], [-9.817, 3.96, -7.03], [-5.909, 7.814, -6.945], [-5.911, 3.858, -6.96], [-1.95, 7.88, -6.961], [-1.957, 4.025, -6.899], [-7.861, 7.862, -5.61], [-7.861, 3.931, -5.61], [-3.93, 7.862, -5.61], [-3.93, 3.931, -5.61], [0.0, 0.0, -5.61], [0.0, 3.931, -5.61], [-7.861, 1.965, -4.171], [-7.861, 5.896, -4.171], [-3.93, 1.965, -4.171], [-3.93, 5.896, -4.171], [-11.791, 1.965, -4.171], [-11.791, 5.896, -4.171], [-9.826, 1.965, -2.731], [-9.826, 5.896, -2.731], [-5.896, 1.965, -2.731], [-5.896, 5.896, -2.731], [-1.965, 1.965, -2.731], [-1.965, 5.896, -2.731], [-9.826, 7.862, -1.39], [-9.826, 3.931, -1.39], [-5.896, 7.862, -1.39], [-5.896, 3.931, -1.39], [-1.965, 7.862, -1.39], [-1.965, 3.931, -1.39], [-7.861, 7.862, -0.048], [-7.861, 3.931, -0.048], [-3.93, 7.862, -0.048], [-3.93, 3.931, -0.048], [0.0, 0.0, -0.048], [0.0, 3.931, -0.048], [-7.861, 1.965, 1.39], [-7.861, 5.896, 1.39], [-3.93, 1.965, 1.39], [-3.93, 5.896, 1.39], [-11.791, 1.965, 1.39], [-11.791, 5.896, 1.39], [-9.826, 1.965, 2.83], [-9.826, 5.896, 2.83], [-5.896, 1.965, 2.83], [-5.896, 5.896, 2.83], [-1.965, 1.965, 2.83], [-1.965, 5.896, 2.83], [-9.826, 7.862, 4.172], [-9.826, 3.931, 4.172], [-5.896, 7.862, 4.172], [-5.896, 3.931, 4.172], [-1.965, 7.862, 4.172], [-1.965, 3.931, 4.172], [-7.861, 7.862, 5.513], [-7.861, 3.931, 5.513], [-3.93, 7.862, 5.513], [-3.93, 3.931, 5.513], [0.0, 0.0, 5.513], [0.0, 3.931, 5.513], [-7.869, 1.96, 6.932], [-7.931, 5.9, 6.975], [-3.869, 1.966, 6.942], [-3.946, 5.902, 6.95], [-11.74, 1.948, 6.974], [-11.799, 5.903, 7.018], [-5.882, 1.911, 8.271], [-5.935, 5.987, 8.328], [-1.9, 1.907, 8.402], [-9.78, 1.96, 8.423], [-2.014, 5.949, 8.412], [-9.852, 5.825, 8.507], [-5.999, 3.946, 9.614], [-9.76, 7.862, 9.777], [-2.038, 3.907, 9.793], [-9.822, 3.83, 9.871], [-5.767, 0.021, 9.815], [-2.228, 7.866, 10.026], [-4.088, 2.186, 10.558], [-4.284, 5.099, 10.849], [-11.754, 0.579, 10.893], [-7.736, 0.718, 10.932], [-11.804, 3.103, 11.042], [-7.795, 3.53, 11.204], [-4.166, 7.472, 11.676], [-1.697, 5.789, 11.777], [-11.546, 7.107, 13.026], [-6.423, 6.906, 13.054], [-4.235, 2.036, 13.199], [-1.648, 1.134, 13.291], [-1.032, 3.738, 13.3], [-6.897, 1.877, 13.382], [-8.989, 6.983, 13.395], [-4.975, 4.645, 13.528], [-7.896, 4.394, 13.498], [-10.396, 4.49, 13.651], [-9.547, 1.982, 13.671], [-3.031, 6.736, 13.873], [-11.645, 3.02, 15.435], [-0.882, 5.654, 15.472], [-7.869, 0.492, 15.493], [-5.823, 3.09, 15.521], [-4.894, 0.404, 15.556], [-2.016, 0.345, 15.64], [-2.895, 3.048, 15.629], [-10.82, 0.451, 15.66], [-9.73, 5.741, 15.665], [-6.879, 5.73, 15.73], [-3.923, 5.635, 15.743], [-8.704, 3.165, 15.857], [-1.885, 4.364, 17.688], [-7.796, 4.423, 17.885], [-3.87, 1.725, 17.702], [-11.762, 6.996, 17.722], [-9.792, 1.76, 17.81], [-5.858, 7.004, 17.762], [-0.883, 1.788, 17.831], [-6.818, 1.726, 17.813], [-2.884, 6.966, 17.857], [-10.783, 4.4, 17.82], [-8.813, 7.055, 17.853], [-4.912, 4.305, 17.875], [-11.706, 3.066, 20.015], [-5.874, 3.057, 20.006], [-1.878, 0.443, 19.958], [-9.774, 5.685, 20.038], [-7.844, 0.459, 20.033], [-3.883, 5.66, 19.953], [-10.739, 0.432, 20.014], [-4.892, 0.452, 19.947], [-0.87, 5.673, 19.962], [-8.818, 3.069, 20.039], [-6.877, 5.714, 20.039], [-2.867, 3.053, 19.934], [-9.799, 1.751, 22.35], [-3.848, 1.762, 22.066], [-11.712, 6.978, 22.257], [-7.834, 4.4, 22.292], [-5.859, 7.013, 22.169], [-1.894, 4.35, 22.123], [-8.847, 7.034, 22.257], [-2.884, 6.956, 22.018], [-10.75, 4.37, 22.228], [-6.878, 1.775, 22.174], [-4.868, 4.387, 22.123], [-0.866, 1.697, 22.129]]}, "structure_relaxed_in_r2scan": {"lattice_angstrom": [[0.0, 7.861, 0.0], [-11.791, 0.0, 0.0], [-0.61, -2.501, 39.908]], "species": ["Sc", "Sc", "Sc", "Sc", "Sc", "Ru", "Sc", "Ru", "Ru", "Ru", "Ru", "Ru", "P", "P", "P", "P", "Ru", "P", "P", "Ru", "Sc", "Sc", "Ru", "Sc", "Sc", "Sc", "Ga", "Ga", "Ga", "Ga", "Ga", "Ga", "As", "As", "As", "As", "As", "As", "Ga", "Ga", "Ga", "Ga", "Ga", "Ga", "P", "P", "P", "P", "P", "P", "Ga", "Ga", "Ga", "Ga", "Ga", "Ga", "As", "As", "As", "As", "As", "As", "Ga", "Ga", "Ga", "Ga", "Ga", "Ga", "P", "P", "P", "P", "P", "P", "Ga", "Ga", "Ga", "Ga", "Ga", "Ga", "As", "As", "As", "As", "As", "As", "Ga", "Ga", "Ga", "Ga", "Ga", "Ga", "P", "P", "P", "P", "P", "P", "Ga", "Ga", "Ga", "Ga", "Ga", "Ga", "As", "As", "As", "As", "As", "As", "Ga", "Ga", "Ga", "Ga", "Ga", "Ga", "P", "P", "P", "P", "P", "P", "Sc", "Ga", "Ga", "Ga", "Ga", "Ga", "Ru", "Sc", "As", "As", "As", "Sc", "As", "Sc", "Sc", "Sc", "Ru", "Ga", "As", "As", "Ru", "Sc", "Ru", "Ru", "Sc", "Ru", "Sc", "Sc", "Ru", "Sc", "Ru", "Sc", "Ru", "Ru", "Ru", "Ru", "Ru", "Ru", "Sc", "Sc", "Sc", "Sc", "Sc", "Sc", "Ru", "Ru", "Ru", "Ru", "Ru", "Ru", "Sc", "Sc", "Sc", "Sc", "Sc", "Sc", "Ru", "Ru", "Ru", "Ru", "Ru", "Ru", "Sc", "Sc", "Sc", "Sc", "Sc", "Sc"], "cartesian_positions_angstrom": [[-4.109, 3.0, -15.841], [-2.114, 5.475, -15.701], [-0.491, 0.321, -15.666], [-6.24, 0.445, -15.586], [-8.181, 5.585, -15.511], [-1.287, 2.895, -15.521], [-10.201, 2.942, -15.4], [-3.328, 0.217, -15.438], [-5.035, 5.67, -15.495], [-11.172, 5.595, -15.358], [-6.953, 3.061, -15.298], [-9.242, 0.287, -15.181], [-3.657, 6.414, -13.745], [-10.803, 7.144, -13.724], [-8.294, 3.727, -13.481], [-5.192, 2.244, -13.651], [-3.297, 4.113, -13.495], [-7.637, 7.313, -13.438], [-1.01, 3.549, -13.374], [-11.649, 1.393, -13.285], [-2.614, 1.386, -13.225], [-5.956, 4.973, -13.267], [-5.28, 7.846, -13.061], [-1.114, 6.015, -12.612], [-9.141, 1.499, -12.6], [-9.292, 5.673, -12.185], [-11.084, 3.515, -11.633], [-4.176, 3.878, -11.201], [-6.806, 7.623, -11.122], [-0.708, 0.434, -11.085], [-3.699, 7.754, -11.061], [-6.971, 3.674, -11.07], [-0.053, 6.01, -10.012], [-7.856, 1.731, -9.876], [-7.798, 5.737, -9.8], [-3.896, 1.948, -9.697], [-3.896, 5.802, -9.653], [-0.069, 2.221, -9.618], [-9.885, 5.92, -8.434], [-1.89, 5.906, -8.325], [-5.89, 1.881, -8.315], [-9.855, 1.924, -8.316], [-5.85, 5.839, -8.236], [-1.997, 2.064, -8.184], [-9.824, 7.83, -6.981], [-9.817, 3.945, -7.015], [-5.911, 7.819, -6.935], [-5.91, 3.859, -6.948], [-1.956, 7.881, -6.954], [-1.959, 4.008, -6.89], [-7.861, 7.862, -5.61], [-7.861, 3.931, -5.61], [-3.93, 7.862, -5.61], [-3.93, 3.931, -5.61], [0.0, 0.0, -5.61], [0.0, 3.931, -5.61], [-7.861, 1.965, -4.171], [-7.861, 5.896, -4.171], [-3.93, 1.965, -4.171], [-3.93, 5.896, -4.171], [-11.791, 1.965, -4.171], [-11.791, 5.896, -4.171], [-9.826, 1.965, -2.731], [-9.826, 5.896, -2.731], [-5.896, 1.965, -2.731], [-5.896, 5.896, -2.731], [-1.965, 1.965, -2.731], [-1.965, 5.896, -2.731], [-9.826, 7.862, -1.39], [-9.826, 3.931, -1.39], [-5.896, 7.862, -1.39], [-5.896, 3.931, -1.39], [-1.965, 7.862, -1.39], [-1.965, 3.931, -1.39], [-7.861, 7.862, -0.048], [-7.861, 3.931, -0.048], [-3.93, 7.862, -0.048], [-3.93, 3.931, -0.048], [0.0, 0.0, -0.048], [0.0, 3.931, -0.048], [-7.861, 1.965, 1.39], [-7.861, 5.896, 1.39], [-3.93, 1.965, 1.39], [-3.93, 5.896, 1.39], [-11.791, 1.965, 1.39], [-11.791, 5.896, 1.39], [-9.826, 1.965, 2.83], [-9.826, 5.896, 2.83], [-5.896, 1.965, 2.83], [-5.896, 5.896, 2.83], [-1.965, 1.965, 2.83], [-1.965, 5.896, 2.83], [-9.826, 7.862, 4.172], [-9.826, 3.931, 4.172], [-5.896, 7.862, 4.172], [-5.896, 3.931, 4.172], [-1.965, 7.862, 4.172], [-1.965, 3.931, 4.172], [-7.861, 7.862, 5.513], [-7.861, 3.931, 5.513], [-3.93, 7.862, 5.513], [-3.93, 3.931, 5.513], [0.0, 0.0, 5.513], [0.0, 3.931, 5.513], [-7.878, 1.959, 6.933], [-7.938, 5.906, 6.96], [-3.893, 1.97, 6.919], [-3.936, 5.907, 6.947], [-11.788, 1.941, 6.981], [-11.799, 5.906, 7.008], [-5.883, 1.954, 8.284], [-5.94, 6.066, 8.311], [-1.966, 1.892, 8.427], [-9.81, 1.947, 8.412], [-2.0, 5.97, 8.44], [-9.857, 5.822, 8.516], [-5.992, 4.012, 9.557], [-9.786, 7.848, 9.789], [-1.986, 3.917, 9.784], [-9.809, 3.82, 9.851], [-5.768, 0.077, 9.802], [-2.265, 7.86, 10.035], [-4.122, 2.405, 10.683], [-4.296, 5.187, 10.868], [-11.775, 0.573, 10.937], [-7.762, 0.74, 10.912], [-11.786, 3.117, 11.07], [-7.764, 3.548, 11.187], [-4.157, 7.562, 11.568], [-1.725, 5.774, 11.846], [-11.648, 7.16, 13.156], [-6.452, 6.913, 13.062], [-4.263, 2.071, 13.298], [-1.731, 1.208, 13.171], [-0.986, 3.749, 13.337], [-6.886, 1.842, 13.343], [-9.046, 6.935, 13.408], [-5.038, 4.65, 13.475], [-7.872, 4.387, 13.497], [-10.347, 4.432, 13.697], [-9.524, 1.931, 13.656], [-3.109, 6.774, 13.842], [-11.602, 3.022, 15.488], [-0.838, 5.609, 15.553], [-7.846, 0.49, 15.499], [-5.776, 3.052, 15.506], [-4.873, 0.37, 15.566], [-1.909, 0.305, 15.578], [-2.852, 2.999, 15.65], [-10.781, 0.455, 15.717], [-9.698, 5.736, 15.68], [-6.849, 5.712, 15.74], [-3.85, 5.594, 15.716], [-8.66, 3.15, 15.853], [-1.869, 4.359, 17.71], [-7.74, 4.402, 17.887], [-3.841, 1.699, 17.719], [-11.713, 6.988, 17.759], [-9.748, 1.758, 17.827], [-5.808, 6.984, 17.78], [-0.868, 1.766, 17.85], [-6.774, 1.713, 17.827], [-2.857, 6.971, 17.852], [-10.723, 4.378, 17.849], [-8.748, 7.042, 17.876], [-4.863, 4.305, 17.871], [-11.685, 3.066, 20.014], [-5.828, 3.045, 20.009], [-1.86, 0.436, 19.968], [-9.734, 5.687, 20.046], [-7.794, 0.456, 20.042], [-3.852, 5.664, 19.971], [-10.703, 0.434, 20.016], [-4.857, 0.443, 19.961], [-0.859, 5.673, 19.97], [-8.782, 3.064, 20.043], [-6.826, 5.689, 20.046], [-2.847, 3.058, 19.949], [-9.766, 1.745, 22.309], [-3.801, 1.774, 22.077], [-11.7, 6.994, 22.25], [-7.799, 4.379, 22.278], [-5.832, 6.994, 22.157], [-1.871, 4.345, 22.122], [-8.824, 7.024, 22.247], [-2.852, 6.965, 22.035], [-10.75, 4.377, 22.228], [-6.846, 1.775, 22.184], [-4.822, 4.384, 22.149], [-0.842, 1.711, 22.131]]}}, {"contact_face": "(100)", "contact_strains_percent": [-2.7, -2.7], "area_angstrom2": 77.2, "formula": "As25Ga45P24Ru32Sc43", "electron_barrier_eV": 0.68, "hole_barrier_eV": 1.13, "interface_energy_J_per_m2": -0.41, "k_mesh": [4, 4, 1], "largest_force_eV_per_angstrom": 0.08, "relaxation_settled": true, "thickest_mixed_layer_angstrom": 3.5, "contact_atoms": 75, "contact_atoms_over_3.6_angstrom_from_the_semiconductors": 47, "structure_from_the_learned_potential": {"lattice_angstrom": [[-7.861, 3.931, 0.0], [-3.93, -7.861, 0.0], [-1.768, -1.061, 42.151]], "species": ["Sc", "Sc", "Sc", "Sc", "Sc", "Sc", "Sc", "Sc", "Ru", "Ru", "Ru", "Ru", "Ru", "Ru", "Ru", "Ru", "P", "Sc", "Sc", "Sc", "Sc", "Sc", "Sc", "Sc", "P", "P", "P", "Sc", "Ga", "Sc", "Ga", "Ga", "Ga", "Ga", "As", "As", "As", "As", "As", "Ga", "Ga", "Ga", "Ga", "Ga", "P", "P", "P", "P", "P", "Ga", "Ga", "Ga", "Ga", "Ga", "As", "As", "As", "As", "As", "Ga", "Ga", "Ga", "Ga", "Ga", "P", "P", "P", "P", "P", "Ga", "Ga", "Ga", "Ga", "Ga", "As", "As", "As", "As", "As", "Ga", "Ga", "Ga", "Ga", "Ga", "P", "P", "P", "P", "P", "Ga", "Ga", "Ga", "Ga", "Ga", "As", "As", "As", "As", "As", "Ga", "Ga", "Ga", "Ga", "Ga", "P", "P", "P", "P", "P", "Ga", "Ga", "Ga", "Ga", "Sc", "Sc", "As", "As", "As", "As", "As", "Ga", "Sc", "Sc", "Sc", "Sc", "Sc", "Sc", "Sc", "Sc", "Ru", "Ru", "Ru", "Ru", "Ru", "Ru", "Ru", "Ru", "Sc", "Sc", "Sc", "Sc", "Sc", "Sc", "Sc", "Sc", "Ru", "Ru", "Ru", "Ru", "Ru", "Ru", "Ru", "Ru", "Sc", "Sc", "Sc", "Sc", "Sc", "Sc", "Sc", "Sc", "Ru", "Ru", "Ru", "Ru", "Ru", "Ru", "Ru", "Ru"], "cartesian_positions_angstrom": [[-5.726, -2.764, -17.662], [-3.755, 1.186, -17.574], [-2.765, -1.77, -17.574], [-6.713, 0.213, -17.561], [-8.692, -3.733, -17.491], [-9.675, -0.789, -17.492], [-7.681, 3.152, -17.485], [-4.719, -5.71, -17.467], [-4.786, -0.832, -15.899], [-7.665, -1.767, -15.872], [-8.666, 1.147, -15.853], [-6.65, -4.682, -15.856], [-5.689, 2.147, -15.815], [-1.79, 0.232, -15.815], [-3.802, -3.728, -15.786], [-10.62, -2.739, -15.651], [-5.805, -2.711, -14.916], [-2.852, -1.718, -14.473], [-3.798, 1.209, -14.366], [-6.636, 0.12, -14.324], [-7.656, 3.048, -14.309], [-8.359, -3.703, -14.191], [-9.521, -0.704, -14.16], [-4.775, -5.614, -14.156], [-10.437, -2.865, -13.053], [-3.615, -3.592, -12.862], [-2.01, 0.105, -12.659], [-5.796, -2.194, -12.367], [-7.68, -0.165, -11.556], [-2.019, -2.21, -11.453], [-4.386, 0.115, -11.44], [-7.409, -4.1, -11.347], [-3.928, -7.66, -11.306], [-4.755, -4.082, -10.783], [-7.714, 1.945, -9.941], [-7.788, -2.008, -9.877], [-3.925, 1.919, -9.813], [-4.015, -1.876, -9.735], [-3.942, -5.964, -9.603], [-9.726, -1.954, -8.347], [-5.832, 1.999, -8.312], [-1.882, -1.96, -8.323], [-5.953, -5.974, -8.254], [-5.986, -1.93, -8.247], [-9.818, -3.906, -6.984], [-1.947, -3.93, -7.005], [-5.907, -3.946, -6.976], [-5.908, 0.04, -6.964], [-1.969, -0.049, -6.944], [-7.861, -3.931, -5.61], [-7.861, 0.0, -5.61], [-3.93, -3.931, -5.61], [-3.93, 0.0, -5.61], [0.0, 0.0, -5.61], [-7.861, -1.965, -4.171], [-7.861, 1.965, -4.171], [-3.93, -1.965, -4.171], [-3.93, 1.965, -4.171], [-3.93, -5.896, -4.171], [-9.826, -1.965, -2.731], [-1.965, -1.965, -2.731], [-5.896, -1.965, -2.731], [-5.896, 1.965, -2.731], [-5.896, -5.896, -2.731], [-9.826, -3.931, -1.39], [-1.965, -3.931, -1.39], [-5.896, -3.931, -1.39], [-5.896, 0.0, -1.39], [-1.965, 0.0, -1.39], [-7.861, -3.931, -0.048], [-7.861, 0.0, -0.048], [-3.93, -3.931, -0.048], [-3.93, 0.0, -0.048], [0.0, 0.0, -0.048], [-7.861, -1.965, 1.39], [-7.861, 1.965, 1.39], [-3.93, -1.965, 1.39], [-3.93, 1.965, 1.39], [-3.93, -5.896, 1.39], [-9.826, -1.965, 2.83], [-1.965, -1.965, 2.83], [-5.896, -1.965, 2.83], [-5.896, 1.965, 2.83], [-5.896, -5.896, 2.83], [-9.826, -3.931, 4.172], [-1.965, -3.931, 4.172], [-5.896, -3.931, 4.172], [-5.896, 0.0, 4.172], [-1.965, 0.0, 4.172], [-7.861, -3.931, 5.513], [-7.861, 0.0, 5.513], [-3.93, -3.931, 5.513], [-3.93, 0.0, 5.513], [0.0, 0.0, 5.513], [-7.898, -1.96, 6.968], [-7.877, 1.953, 6.966], [-3.931, -1.976, 6.95], [-3.89, 1.962, 6.965], [-3.924, -5.877, 6.964], [-5.872, 1.963, 8.333], [-5.91, -2.058, 8.34], [-1.991, -1.973, 8.404], [-9.856, -1.943, 8.428], [-5.86, -5.868, 8.423], [-9.958, -3.985, 9.692], [-1.928, 0.018, 9.736], [-1.973, -3.9, 9.774], [-5.72, -0.06, 9.751], [-5.961, -3.931, 9.818], [-7.744, 0.05, 10.903], [-8.069, -3.883, 11.011], [-7.906, 3.667, 11.132], [-3.746, 0.3, 11.168], [-5.592, -2.176, 11.61], [-2.48, -3.909, 12.316], [-8.065, -1.862, 12.474], [-3.742, -6.249, 12.608], [-7.872, 1.696, 12.68], [-7.997, -5.662, 12.703], [-3.539, -1.285, 13.04], [-5.532, -4.678, 13.118], [-6.573, 3.099, 14.813], [-5.484, 0.203, 14.838], [-2.516, 1.043, 14.888], [-7.539, -3.793, 14.888], [-1.58, -1.882, 14.975], [-8.392, -0.876, 15.03], [-4.598, -2.8, 15.033], [-3.524, -5.793, 15.174], [-4.554, 2.073, 16.408], [-5.571, -4.811, 16.436], [-7.436, 1.114, 16.476], [-6.494, -1.814, 16.484], [-3.565, -0.831, 16.499], [-2.545, -3.787, 16.486], [-9.418, -2.86, 16.5], [-0.604, 0.069, 16.506], [-6.498, 3.065, 18.144], [-5.51, 0.132, 18.139], [-2.568, 1.104, 18.151], [-7.485, -3.821, 18.142], [-1.587, -1.849, 18.185], [-4.542, -2.834, 18.185], [-8.459, -0.863, 18.193], [-3.554, -5.776, 18.233], [-6.501, -1.847, 19.754], [-3.554, -0.859, 19.772], [-4.539, 2.08, 19.754], [-5.529, -4.801, 19.768], [-2.57, -3.808, 19.77], [-7.48, 1.105, 19.762], [-0.608, 0.112, 19.787], [-9.449, -2.839, 19.769], [-4.537, -2.826, 21.387], [-1.59, -1.845, 21.414], [-2.574, 1.098, 21.407], [-3.556, -5.779, 21.415], [-8.471, -0.861, 21.39], [-5.522, 0.121, 21.375], [-6.508, 3.066, 21.399], [-7.493, -3.813, 21.361], [-6.504, -1.84, 22.998], [-3.547, -0.861, 23.033], [-4.548, 2.069, 23.013], [-5.517, -4.811, 23.017], [-2.576, -3.813, 23.026], [-7.492, 1.111, 23.024], [-0.612, 0.114, 23.071], [-9.48, -2.829, 23.026]]}, "structure_relaxed_in_r2scan": {"lattice_angstrom": [[-7.861, 3.931, 0.0], [-3.93, -7.861, 0.0], [-1.773, -1.058, 42.158]], "species": ["Sc", "Sc", "Sc", "Sc", "Sc", "Sc", "Sc", "Sc", "Ru", "Ru", "Ru", "Ru", "Ru", "Ru", "Ru", "Ru", "P", "Sc", "Sc", "Sc", "Sc", "Sc", "Sc", "Sc", "P", "P", "P", "Sc", "Ga", "Sc", "Ga", "Ga", "Ga", "Ga", "As", "As", "As", "As", "As", "Ga", "Ga", "Ga", "Ga", "Ga", "P", "P", "P", "P", "P", "Ga", "Ga", "Ga", "Ga", "Ga", "As", "As", "As", "As", "As", "Ga", "Ga", "Ga", "Ga", "Ga", "P", "P", "P", "P", "P", "Ga", "Ga", "Ga", "Ga", "Ga", "As", "As", "As", "As", "As", "Ga", "Ga", "Ga", "Ga", "Ga", "P", "P", "P", "P", "P", "Ga", "Ga", "Ga", "Ga", "Ga", "As", "As", "As", "As", "As", "Ga", "Ga", "Ga", "Ga", "Ga", "P", "P", "P", "P", "P", "Ga", "Ga", "Ga", "Ga", "Sc", "Sc", "As", "As", "As", "As", "As", "Ga", "Sc", "Sc", "Sc", "Sc", "Sc", "Sc", "Sc", "Sc", "Ru", "Ru", "Ru", "Ru", "Ru", "Ru", "Ru", "Ru", "Sc", "Sc", "Sc", "Sc", "Sc", "Sc", "Sc", "Sc", "Ru", "Ru", "Ru", "Ru", "Ru", "Ru", "Ru", "Ru", "Sc", "Sc", "Sc", "Sc", "Sc", "Sc", "Sc", "Sc", "Ru", "Ru", "Ru", "Ru", "Ru", "Ru", "Ru", "Ru"], "cartesian_positions_angstrom": [[-5.714, -2.771, -17.657], [-3.749, 1.178, -17.598], [-2.759, -1.782, -17.576], [-6.699, 0.199, -17.559], [-8.678, -3.738, -17.49], [-9.651, -0.797, -17.493], [-7.662, 3.138, -17.482], [-4.707, -5.716, -17.474], [-4.766, -0.835, -15.892], [-7.655, -1.77, -15.84], [-8.65, 1.141, -15.822], [-6.643, -4.709, -15.854], [-5.666, 2.134, -15.803], [-1.78, 0.228, -15.834], [-3.778, -3.748, -15.799], [-10.602, -2.753, -15.635], [-5.771, -2.747, -14.936], [-2.836, -1.724, -14.458], [-3.766, 1.185, -14.367], [-6.604, 0.131, -14.308], [-7.636, 3.043, -14.302], [-8.339, -3.717, -14.171], [-9.488, -0.705, -14.111], [-4.758, -5.626, -14.118], [-10.404, -2.855, -13.005], [-3.617, -3.588, -12.834], [-1.987, 0.097, -12.602], [-5.796, -2.178, -12.416], [-7.707, -0.165, -11.581], [-2.035, -2.219, -11.436], [-4.433, 0.138, -11.487], [-7.418, -4.072, -11.304], [-3.938, -7.649, -11.289], [-4.736, -4.023, -10.753], [-7.731, 1.95, -9.908], [-7.839, -1.986, -9.857], [-3.938, 1.915, -9.808], [-4.025, -1.824, -9.702], [-3.953, -5.94, -9.594], [-9.742, -1.956, -8.327], [-5.839, 2.008, -8.312], [-1.892, -1.947, -8.333], [-5.968, -5.976, -8.258], [-6.02, -1.924, -8.253], [-9.823, -3.909, -6.954], [-1.95, -3.92, -6.983], [-5.91, -3.945, -6.963], [-5.904, 0.046, -6.942], [-1.965, -0.044, -6.925], [-7.861, -3.931, -5.61], [-7.861, 0.0, -5.61], [-3.93, -3.931, -5.61], [-3.93, 0.0, -5.61], [0.0, 0.0, -5.61], [-7.861, -1.965, -4.171], [-7.861, 1.965, -4.171], [-3.93, -1.965, -4.171], [-3.93, 1.965, -4.171], [-3.93, -5.896, -4.171], [-9.826, -1.965, -2.731], [-1.965, -1.965, -2.731], [-5.896, -1.965, -2.731], [-5.896, 1.965, -2.731], [-5.896, -5.896, -2.731], [-9.826, -3.931, -1.39], [-1.965, -3.931, -1.39], [-5.896, -3.931, -1.39], [-5.896, 0.0, -1.39], [-1.965, 0.0, -1.39], [-7.861, -3.931, -0.048], [-7.861, 0.0, -0.048], [-3.93, -3.931, -0.048], [-3.93, 0.0, -0.048], [0.0, 0.0, -0.048], [-7.861, -1.965, 1.39], [-7.861, 1.965, 1.39], [-3.93, -1.965, 1.39], [-3.93, 1.965, 1.39], [-3.93, -5.896, 1.39], [-9.826, -1.965, 2.83], [-1.965, -1.965, 2.83], [-5.896, -1.965, 2.83], [-5.896, 1.965, 2.83], [-5.896, -5.896, 2.83], [-9.826, -3.931, 4.172], [-1.965, -3.931, 4.172], [-5.896, -3.931, 4.172], [-5.896, 0.0, 4.172], [-1.965, 0.0, 4.172], [-7.861, -3.931, 5.513], [-7.861, 0.0, 5.513], [-3.93, -3.931, 5.513], [-3.93, 0.0, 5.513], [0.0, 0.0, 5.513], [-7.888, -1.96, 6.953], [-7.868, 1.956, 6.95], [-3.926, -1.974, 6.936], [-3.886, 1.965, 6.95], [-3.932, -5.876, 6.949], [-5.865, 1.961, 8.339], [-5.901, -2.04, 8.349], [-1.981, -1.971, 8.4], [-9.854, -1.941, 8.418], [-5.861, -5.857, 8.431], [-9.958, -3.973, 9.668], [-1.937, 0.019, 9.712], [-1.938, -3.903, 9.737], [-5.715, -0.051, 9.73], [-5.945, -3.904, 9.805], [-7.732, 0.045, 10.903], [-8.068, -3.876, 10.991], [-7.918, 3.672, 11.11], [-3.742, 0.285, 11.174], [-5.651, -2.162, 11.657], [-2.549, -3.875, 12.273], [-8.145, -1.856, 12.439], [-3.751, -6.259, 12.603], [-7.88, 1.711, 12.631], [-7.99, -5.652, 12.66], [-3.557, -1.308, 13.03], [-5.546, -4.69, 13.099], [-6.55, 3.082, 14.831], [-5.492, 0.171, 14.889], [-2.517, 1.043, 14.893], [-7.524, -3.796, 14.918], [-1.568, -1.899, 14.976], [-8.414, -0.884, 15.045], [-4.575, -2.818, 15.052], [-3.517, -5.811, 15.166], [-4.542, 2.073, 16.408], [-5.558, -4.811, 16.462], [-7.448, 1.106, 16.466], [-6.493, -1.838, 16.491], [-3.552, -0.851, 16.497], [-2.551, -3.804, 16.512], [-9.422, -2.877, 16.509], [-0.606, 0.07, 16.495], [-6.496, 3.048, 18.155], [-5.508, 0.127, 18.147], [-2.571, 1.096, 18.151], [-7.486, -3.837, 18.152], [-1.584, -1.856, 18.188], [-4.542, -2.838, 18.193], [-8.456, -0.868, 18.196], [-3.554, -5.784, 18.232], [-6.506, -1.856, 19.769], [-3.547, -0.866, 19.781], [-4.534, 2.077, 19.77], [-5.524, -4.806, 19.773], [-2.568, -3.812, 19.786], [-7.48, 1.102, 19.781], [-0.602, 0.11, 19.795], [-9.448, -2.844, 19.784], [-4.538, -2.837, 21.395], [-1.587, -1.847, 21.422], [-2.567, 1.096, 21.415], [-3.559, -5.784, 21.427], [-8.471, -0.87, 21.4], [-5.513, 0.118, 21.377], [-6.504, 3.063, 21.413], [-7.486, -3.829, 21.376], [-6.502, -1.843, 23.008], [-3.542, -0.867, 23.043], [-4.541, 2.067, 23.035], [-5.511, -4.815, 23.039], [-2.569, -3.814, 23.039], [-7.488, 1.106, 23.036], [-0.606, 0.113, 23.083], [-9.466, -2.836, 23.043]]}}, {"contact_face": "(111)", "contact_strains_percent": [4.4, 0.5], "area_angstrom2": 92.7, "formula": "As30Ga54P30Ru34Sc42", "electron_barrier_eV": 0.81, "hole_barrier_eV": 1.0, "interface_energy_J_per_m2": -0.29, "k_mesh": [4, 2, 1], "largest_force_eV_per_angstrom": 0.044, "relaxation_settled": true, "thickest_mixed_layer_angstrom": 1.5, "contact_atoms": 76, "contact_atoms_over_3.6_angstrom_from_the_semiconductors": 46, "structure_from_the_learned_potential": {"lattice_angstrom": [[0.0, 7.861, 0.0], [-11.791, -3.931, 0.0], [-3.101, -3.355, 40.381]], "species": ["Ru", "Ru", "Ru", "Ru", "Ru", "Sc", "Sc", "Sc", "Sc", "Sc", "Ru", "Ru", "Ru", "Ru", "Sc", "Sc", "Sc", "Sc", "Sc", "P", "P", "P", "P", "P", "Sc", "Ga", "Ga", "Ga", "Ga", "Ga", "Ga", "As", "As", "As", "As", "As", "As", "Ga", "Ga", "Ga", "Ga", "Ga", "Ga", "P", "P", "P", "P", "P", "P", "Ga", "Ga", "Ga", "Ga", "Ga", "Ga", "As", "As", "As", "As", "As", "As", "Ga", "Ga", "Ga", "Ga", "Ga", "Ga", "P", "P", "P", "P", "P", "P", "Ga", "Ga", "Ga", "Ga", "Ga", "Ga", "As", "As", "As", "As", "As", "As", "Ga", "Ga", "Ga", "Ga", "Ga", "Ga", "P", "P", "P", "P", "P", "P", "Ga", "Ga", "Ga", "Ga", "Ga", "Ga", "As", "As", "As", "As", "As", "As", "Ga", "Ga", "Ga", "Ga", "Ga", "Ga", "P", "P", "P", "P", "P", "P", "Ga", "Ga", "Ga", "Ga", "Ga", "Ga", "Sc", "As", "As", "As", "P", "As", "As", "As", "Sc", "Sc", "Sc", "Sc", "Sc", "Ru", "Ru", "Ru", "Ru", "Ru", "Sc", "Sc", "Sc", "Sc", "Sc", "Ru", "Ru", "Ru", "Ru", "Ru", "Sc", "Sc", "Sc", "Sc", "Sc", "Ru", "Ru", "Ru", "Ru", "Ru", "Sc", "Sc", "Sc", "Sc", "Sc", "Ru", "Ru", "Ru", "Ru", "Ru", "Sc", "Sc", "Sc", "Sc", "Sc", "Ru", "Ru", "Ru", "Ru", "Ru", "Sc", "Sc", "Sc", "Sc", "Sc"], "cartesian_positions_angstrom": [[-7.221, 2.721, -16.489], [-4.872, -1.185, -16.372], [-9.586, -1.244, -16.372], [-2.449, 2.673, -16.292], [-0.198, 6.616, -16.259], [-7.243, 0.206, -15.794], [-4.72, 3.995, -15.754], [-9.713, 3.943, -15.676], [-0.109, 3.988, -15.63], [-2.541, 0.062, -15.489], [-2.687, 5.315, -14.498], [-4.984, 1.498, -14.499], [-9.513, 1.409, -14.448], [-11.68, -2.528, -14.262], [-7.224, 3.164, -14.053], [-5.234, -1.227, -13.869], [-9.196, -1.364, -13.826], [-0.221, 6.39, -13.65], [-2.241, 2.686, -13.626], [-7.372, 0.611, -13.244], [-4.451, 4.123, -13.15], [-11.401, -0.228, -13.113], [-9.679, 3.799, -13.012], [-3.336, 0.268, -12.933], [-5.418, 1.985, -11.914], [-0.04, 0.776, -11.818], [-7.734, 3.786, -11.354], [-3.179, 3.918, -11.052], [-0.618, 4.057, -11.009], [-7.07, -0.092, -10.958], [-4.374, -0.224, -10.833], [-0.091, 6.224, -10.023], [-7.855, -2.092, -9.851], [-11.786, -1.856, -9.747], [-7.842, 1.903, -9.735], [-3.952, 1.942, -9.612], [-3.899, 5.72, -9.588], [-9.951, 1.982, -8.449], [-1.855, 5.976, -8.319], [-9.802, -1.936, -8.332], [-5.96, 5.785, -8.278], [-1.908, 1.942, -8.254], [-5.958, 1.969, -8.198], [-9.84, 0.04, -7.014], [-9.827, 3.928, -7.017], [-5.901, -0.062, -6.969], [-5.911, 3.903, -6.888], [-1.956, 0.007, -6.923], [-1.937, 3.964, -6.982], [-7.861, 0.0, -5.61], [-7.861, 3.931, -5.61], [-3.93, 0.0, -5.61], [-3.93, 3.931, -5.61], [0.0, 0.0, -5.61], [0.0, 3.931, -5.61], [-7.861, 1.965, -4.171], [-7.861, -1.965, -4.171], [-3.93, 1.965, -4.171], [-3.93, 5.896, -4.171], [-11.791, -1.965, -4.171], [-11.791, 1.965, -4.171], [-9.826, 1.965, -2.731], [-9.826, -1.965, -2.731], [-5.896, 1.965, -2.731], [-5.896, 5.896, -2.731], [-1.965, 1.965, -2.731], [-1.965, 5.896, -2.731], [-9.826, 0.0, -1.39], [-9.826, 3.931, -1.39], [-5.896, 0.0, -1.39], [-5.896, 3.931, -1.39], [-1.965, 0.0, -1.39], [-1.965, 3.931, -1.39], [-7.861, 0.0, -0.048], [-7.861, 3.931, -0.048], [-3.93, 0.0, -0.048], [-3.93, 3.931, -0.048], [0.0, 0.0, -0.048], [0.0, 3.931, -0.048], [-7.861, 1.965, 1.39], [-7.861, -1.965, 1.39], [-3.93, 1.965, 1.39], [-3.93, 5.896, 1.39], [-11.791, -1.965, 1.39], [-11.791, 1.965, 1.39], [-9.826, 1.965, 2.83], [-9.826, -1.965, 2.83], [-5.896, 1.965, 2.83], [-5.896, 5.896, 2.83], [-1.965, 1.965, 2.83], [-1.965, 5.896, 2.83], [-9.826, 0.0, 4.172], [-9.826, 3.931, 4.172], [-5.896, 0.0, 4.172], [-5.896, 3.931, 4.172], [-1.965, 0.0, 4.172], [-1.965, 3.931, 4.172], [-7.861, 0.0, 5.513], [-7.861, 3.931, 5.513], [-3.93, 0.0, 5.513], [-3.93, 3.931, 5.513], [0.0, 0.0, 5.513], [0.0, 3.931, 5.513], [-7.877, 1.962, 6.951], [-7.853, -1.962, 6.977], [-3.926, 1.964, 6.967], [-3.931, 5.892, 6.978], [-11.805, -1.964, 6.973], [-11.778, 1.967, 6.92], [-1.92, 5.891, 8.347], [-5.911, 1.887, 8.356], [-9.844, 1.963, 8.37], [-9.828, -1.933, 8.386], [-5.897, 5.893, 8.427], [-1.98, 1.963, 8.428], [-9.798, 3.938, 9.704], [-1.945, 3.966, 9.736], [-1.965, -0.047, 9.732], [-9.839, 0.031, 9.753], [-5.894, 3.838, 9.804], [-5.866, 0.004, 9.821], [-11.771, -3.887, 10.989], [-3.886, 4.53, 10.987], [-7.895, 4.088, 11.092], [-11.779, -0.021, 11.112], [-7.936, 0.1, 11.158], [-3.661, -0.86, 11.261], [-5.658, 1.771, 11.873], [-8.402, -1.904, 12.559], [-0.402, 1.891, 12.564], [-11.508, 2.07, 12.624], [-2.005, 6.532, 13.133], [-7.945, 2.723, 13.216], [-3.825, 3.429, 13.229], [-5.12, -0.403, 13.388], [-2.834, 0.943, 13.91], [-5.971, 4.806, 13.998], [-10.225, 4.399, 13.986], [-1.136, 4.148, 14.015], [-7.809, 0.258, 14.082], [-10.168, 1.813, 14.68], [-5.611, 1.917, 14.718], [-3.38, 5.77, 14.814], [-0.704, 1.792, 14.998], [-8.077, -2.158, 15.021], [-0.865, 7.03, 15.742], [-10.327, -0.768, 15.856], [-7.953, 3.116, 15.974], [-3.359, 3.201, 15.976], [-5.542, -0.701, 16.048], [-0.91, 4.45, 16.607], [-5.666, 4.52, 16.663], [-3.186, 0.58, 16.636], [-10.313, -3.436, 16.649], [-7.953, 0.52, 16.696], [-0.9, 1.841, 17.696], [-10.338, 1.852, 17.609], [-5.609, 1.899, 17.68], [-3.216, 5.825, 17.634], [-7.97, -2.066, 17.746], [-10.334, -0.751, 18.493], [-7.964, 3.173, 18.572], [-3.257, 3.21, 18.55], [-0.894, 7.097, 18.469], [-5.585, -0.724, 18.591], [-3.245, 0.589, 19.428], [-0.888, 4.518, 19.413], [-7.973, 0.593, 19.44], [-5.586, 4.527, 19.46], [-10.339, -3.388, 19.404], [-0.905, 1.891, 20.34], [-10.334, 1.888, 20.348], [-5.601, 1.924, 20.354], [-3.243, 5.846, 20.349], [-7.956, -2.03, 20.363], [-5.582, -0.684, 21.265], [-3.255, 3.249, 21.248], [-10.335, -0.706, 21.196], [-7.956, 3.227, 21.247], [-0.905, 7.137, 21.222], [-3.254, 0.619, 22.149], [-0.905, 4.553, 22.137], [-7.962, 0.638, 22.12], [-5.589, 4.57, 22.21], [-10.337, -3.336, 22.084], [-7.913, -1.987, 23.006], [-5.554, 1.978, 23.057], [-0.939, 1.935, 23.006], [-10.347, 1.945, 23.094], [-3.289, 5.871, 23.071]]}, "structure_relaxed_in_r2scan": {"lattice_angstrom": [[0.0, 7.861, 0.0], [-11.791, -3.931, 0.0], [-3.082, -3.362, 40.378]], "species": ["Ru", "Ru", "Ru", "Ru", "Ru", "Sc", "Sc", "Sc", "Sc", "Sc", "Ru", "Ru", "Ru", "Ru", "Sc", "Sc", "Sc", "Sc", "Sc", "P", "P", "P", "P", "P", "Sc", "Ga", "Ga", "Ga", "Ga", "Ga", "Ga", "As", "As", "As", "As", "As", "As", "Ga", "Ga", "Ga", "Ga", "Ga", "Ga", "P", "P", "P", "P", "P", "P", "Ga", "Ga", "Ga", "Ga", "Ga", "Ga", "As", "As", "As", "As", "As", "As", "Ga", "Ga", "Ga", "Ga", "Ga", "Ga", "P", "P", "P", "P", "P", "P", "Ga", "Ga", "Ga", "Ga", "Ga", "Ga", "As", "As", "As", "As", "As", "As", "Ga", "Ga", "Ga", "Ga", "Ga", "Ga", "P", "P", "P", "P", "P", "P", "Ga", "Ga", "Ga", "Ga", "Ga", "Ga", "As", "As", "As", "As", "As", "As", "Ga", "Ga", "Ga", "Ga", "Ga", "Ga", "P", "P", "P", "P", "P", "P", "Ga", "Ga", "Ga", "Ga", "Ga", "Ga", "Sc", "As", "As", "As", "P", "As", "As", "As", "Sc", "Sc", "Sc", "Sc", "Sc", "Ru", "Ru", "Ru", "Ru", "Ru", "Sc", "Sc", "Sc", "Sc", "Sc", "Ru", "Ru", "Ru", "Ru", "Ru", "Sc", "Sc", "Sc", "Sc", "Sc", "Ru", "Ru", "Ru", "Ru", "Ru", "Sc", "Sc", "Sc", "Sc", "Sc", "Ru", "Ru", "Ru", "Ru", "Ru", "Sc", "Sc", "Sc", "Sc", "Sc", "Ru", "Ru", "Ru", "Ru", "Ru", "Sc", "Sc", "Sc", "Sc", "Sc"], "cartesian_positions_angstrom": [[-7.248, 2.727, -16.49], [-4.888, -1.188, -16.369], [-9.598, -1.255, -16.367], [-2.489, 2.663, -16.3], [-0.215, 6.593, -16.26], [-7.259, 0.191, -15.795], [-4.753, 4.014, -15.763], [-9.73, 3.941, -15.693], [-0.122, 3.96, -15.649], [-2.536, 0.057, -15.468], [-2.669, 5.263, -14.539], [-5.041, 1.516, -14.487], [-9.532, 1.38, -14.446], [-11.632, -2.562, -14.202], [-7.253, 3.174, -14.053], [-5.2, -1.204, -13.839], [-9.188, -1.378, -13.82], [-0.251, 6.359, -13.639], [-2.239, 2.712, -13.603], [-7.378, 0.6, -13.254], [-4.462, 4.154, -13.159], [-11.381, -0.202, -13.146], [-9.679, 3.792, -13.066], [-3.396, 0.416, -12.942], [-5.474, 2.045, -11.87], [-0.118, 0.656, -11.764], [-7.777, 3.774, -11.371], [-3.16, 3.942, -11.062], [-0.582, 4.055, -11.03], [-7.055, -0.097, -10.963], [-4.372, -0.172, -10.835], [-0.056, 6.213, -10.001], [-7.842, -2.109, -9.862], [-11.782, -1.865, -9.758], [-7.841, 1.902, -9.723], [-3.938, 1.977, -9.593], [-3.879, 5.75, -9.598], [-9.938, 1.965, -8.421], [-1.842, 5.984, -8.312], [-9.795, -1.935, -8.342], [-5.939, 5.783, -8.292], [-1.889, 1.955, -8.245], [-5.948, 1.982, -8.199], [-9.836, 0.025, -6.993], [-9.822, 3.929, -7.012], [-5.9, -0.058, -6.97], [-5.907, 3.912, -6.881], [-1.957, 0.015, -6.914], [-1.938, 3.971, -6.969], [-7.861, 0.0, -5.61], [-7.861, 3.931, -5.61], [-3.93, 0.0, -5.61], [-3.93, 3.931, -5.61], [0.0, 0.0, -5.61], [0.0, 3.931, -5.61], [-7.861, 1.965, -4.171], [-7.861, -1.965, -4.171], [-3.93, 1.965, -4.171], [-3.93, 5.896, -4.171], [-11.791, -1.965, -4.171], [-11.791, 1.965, -4.171], [-9.826, 1.965, -2.731], [-9.826, -1.965, -2.731], [-5.896, 1.965, -2.731], [-5.896, 5.896, -2.731], [-1.965, 1.965, -2.731], [-1.965, 5.896, -2.731], [-9.826, 0.0, -1.39], [-9.826, 3.931, -1.39], [-5.896, 0.0, -1.39], [-5.896, 3.931, -1.39], [-1.965, 0.0, -1.39], [-1.965, 3.931, -1.39], [-7.861, 0.0, -0.048], [-7.861, 3.931, -0.048], [-3.93, 0.0, -0.048], [-3.93, 3.931, -0.048], [0.0, 0.0, -0.048], [0.0, 3.931, -0.048], [-7.861, 1.965, 1.39], [-7.861, -1.965, 1.39], [-3.93, 1.965, 1.39], [-3.93, 5.896, 1.39], [-11.791, -1.965, 1.39], [-11.791, 1.965, 1.39], [-9.826, 1.965, 2.83], [-9.826, -1.965, 2.83], [-5.896, 1.965, 2.83], [-5.896, 5.896, 2.83], [-1.965, 1.965, 2.83], [-1.965, 5.896, 2.83], [-9.826, 0.0, 4.172], [-9.826, 3.931, 4.172], [-5.896, 0.0, 4.172], [-5.896, 3.931, 4.172], [-1.965, 0.0, 4.172], [-1.965, 3.931, 4.172], [-7.861, 0.0, 5.513], [-7.861, 3.931, 5.513], [-3.93, 0.0, 5.513], [-3.93, 3.931, 5.513], [0.0, 0.0, 5.513], [0.0, 3.931, 5.513], [-7.865, 1.961, 6.945], [-7.858, -1.962, 6.959], [-3.916, 1.967, 6.961], [-3.932, 5.888, 6.967], [-11.803, -1.962, 6.967], [-11.768, 1.966, 6.918], [-1.919, 5.896, 8.353], [-5.896, 1.888, 8.369], [-9.829, 1.957, 8.378], [-9.822, -1.929, 8.393], [-5.906, 5.881, 8.419], [-1.974, 1.972, 8.444], [-9.788, 3.938, 9.689], [-1.944, 3.975, 9.74], [-1.95, -0.036, 9.724], [-9.81, 0.034, 9.761], [-5.899, 3.843, 9.795], [-5.843, -0.02, 9.788], [-11.75, -3.861, 10.996], [-3.895, 4.57, 10.995], [-7.906, 4.1, 11.112], [-11.773, 0.015, 11.11], [-7.888, 0.133, 11.16], [-3.713, -0.818, 11.205], [-5.689, 1.778, 11.853], [-8.439, -1.896, 12.56], [-0.377, 1.929, 12.56], [-11.5, 2.096, 12.619], [-2.017, 6.519, 13.084], [-7.91, 2.782, 13.267], [-3.843, 3.395, 13.222], [-5.144, -0.384, 13.398], [-2.823, 0.932, 13.906], [-5.964, 4.837, 13.99], [-10.219, 4.387, 13.984], [-1.16, 4.186, 14.001], [-7.819, 0.287, 14.052], [-10.155, 1.785, 14.677], [-5.634, 1.938, 14.671], [-3.402, 5.815, 14.836], [-0.683, 1.78, 14.977], [-8.097, -2.13, 15.023], [-0.895, 7.02, 15.759], [-10.325, -0.767, 15.875], [-7.947, 3.128, 15.974], [-3.371, 3.223, 15.966], [-5.561, -0.672, 16.055], [-0.927, 4.456, 16.616], [-5.671, 4.54, 16.673], [-3.189, 0.599, 16.647], [-10.316, -3.415, 16.682], [-7.964, 0.527, 16.698], [-0.914, 1.848, 17.68], [-10.342, 1.858, 17.617], [-5.607, 1.919, 17.697], [-3.234, 5.838, 17.64], [-7.968, -2.06, 17.752], [-10.34, -0.738, 18.504], [-7.958, 3.184, 18.568], [-3.262, 3.215, 18.544], [-0.906, 7.101, 18.474], [-5.6, -0.709, 18.593], [-3.248, 0.589, 19.434], [-0.901, 4.519, 19.414], [-7.975, 0.6, 19.447], [-5.593, 4.538, 19.474], [-10.356, -3.375, 19.416], [-0.909, 1.895, 20.336], [-10.338, 1.9, 20.346], [-5.599, 1.927, 20.361], [-3.255, 5.842, 20.354], [-7.963, -2.026, 20.368], [-5.595, -0.689, 21.266], [-3.254, 3.242, 21.244], [-10.34, -0.702, 21.192], [-7.955, 3.227, 21.246], [-0.913, 7.132, 21.222], [-3.265, 0.61, 22.147], [-0.915, 4.542, 22.137], [-7.966, 0.633, 22.119], [-5.587, 4.561, 22.229], [-10.34, -3.331, 22.084], [-7.915, -1.985, 23.003], [-5.553, 1.962, 23.041], [-0.941, 1.924, 22.991], [-10.354, 1.933, 23.059], [-3.294, 5.849, 23.063]]}}, {"contact_face": "(110)", "contact_strains_percent": [6.6, 0.5], "area_angstrom2": 92.7, "formula": "As30Ga54P30Ru38Sc45", "electron_barrier_eV": 0.93, "hole_barrier_eV": 0.87, "interface_energy_J_per_m2": -0.32, "rough_electron_barriers_at_the_semiconductors_upper_and_lower_faces_from_the_field_in_its_middle_eV": [0.56, 1.31], "k_mesh": [6, 2, 1], "largest_force_eV_per_angstrom": 0.072, "relaxation_settled": true, "thickest_mixed_layer_angstrom": 2.1, "contact_atoms": 83, "contact_atoms_over_3.6_angstrom_from_the_semiconductors": 48, "structure_from_the_learned_potential": {"lattice_angstrom": [[3.93, 3.931, 0.0], [-11.791, 11.792, 0.0], [1.195, 0.894, 41.822]], "species": ["Sc", "Sc", "Sc", "Sc", "Ru", "Sc", "Ru", "Ru", "Sc", "Ru", "Ru", "Ru", "P", "Sc", "P", "Sc", "P", "Ru", "Ru", "Sc", "Sc", "Sc", "Sc", "P", "Sc", "P", "P", "Ga", "Ga", "Ga", "Ga", "Ga", "Ga", "As", "As", "As", "As", "As", "As", "Ga", "Ga", "Ga", "Ga", "Ga", "Ga", "P", "P", "P", "P", "P", "P", "Ga", "Ga", "Ga", "Ga", "Ga", "Ga", "As", "As", "As", "As", "As", "As", "Ga", "Ga", "Ga", "Ga", "Ga", "Ga", "P", "P", "P", "P", "P", "P", "Ga", "Ga", "Ga", "Ga", "Ga", "Ga", "As", "As", "As", "As", "As", "As", "Ga", "Ga", "Ga", "Ga", "Ga", "Ga", "P", "P", "P", "P", "P", "P", "Ga", "Ga", "Ga", "Ga", "Ga", "Ga", "As", "As", "As", "As", "As", "As", "Ga", "Ga", "Ga", "Ga", "Ga", "Ga", "P", "P", "P", "P", "P", "P", "Ga", "Ga", "Ga", "Ga", "Ga", "Ga", "As", "As", "Sc", "Sc", "As", "As", "As", "As", "Ru", "Ru", "Ru", "Ru", "Sc", "Sc", "Sc", "Sc", "Ru", "Ru", "Sc", "Sc", "Ru", "Ru", "Ru", "Ru", "Ru", "Ru", "Sc", "Sc", "Sc", "Sc", "Sc", "Sc", "Ru", "Ru", "Ru", "Ru", "Ru", "Ru", "Sc", "Sc", "Sc", "Sc", "Sc", "Sc", "Ru", "Ru", "Ru", "Ru", "Ru", "Ru", "Sc", "Sc", "Sc", "Sc", "Sc", "Sc", "Ru", "Ru", "Ru", "Ru", "Ru", "Ru", "Sc", "Sc", "Sc", "Sc", "Sc", "Sc"], "cartesian_positions_angstrom": [[-8.647, 9.224, -16.357], [0.444, 2.725, -16.37], [-2.12, 7.969, -16.082], [-5.231, 8.662, -15.984], [2.316, 4.736, -16.147], [-2.945, 3.375, -16.178], [-10.15, 11.73, -16.168], [-6.725, 11.247, -16.026], [-8.363, 13.818, -16.301], [-4.13, 6.026, -15.712], [-3.434, 10.783, -15.807], [-0.94, 5.232, -15.906], [-6.574, 13.351, -14.57], [-0.089, 0.468, -14.154], [-7.062, 8.976, -14.159], [-8.596, 11.321, -14.117], [-1.017, 3.045, -14.301], [1.891, 2.272, -13.886], [-0.973, 7.552, -13.701], [-5.235, 11.141, -13.784], [-5.825, 6.284, -13.644], [0.701, 5.272, -13.853], [-2.539, 5.165, -13.549], [-3.411, 7.725, -13.702], [-7.694, 13.816, -12.333], [-10.009, 12.214, -12.195], [2.066, 3.894, -12.18], [-7.202, 7.737, -11.457], [-0.316, 7.757, -11.401], [-0.218, 4.119, -11.284], [-4.543, 7.775, -11.313], [-7.639, 11.441, -11.241], [-0.062, 0.262, -10.689], [-3.928, 9.755, -9.948], [-3.91, 5.834, -9.923], [-0.028, 5.984, -9.715], [-7.812, 9.566, -9.801], [-7.812, 13.672, -9.634], [-0.08, 2.288, -9.564], [-1.952, 9.748, -8.428], [-5.824, 9.772, -8.368], [-2.018, 5.935, -8.337], [1.866, 5.993, -8.206], [-9.76, 9.75, -8.268], [-9.834, 13.792, -8.248], [-5.882, 11.719, -6.962], [-9.812, 11.771, -6.974], [-1.982, 7.868, -6.97], [-5.89, 7.806, -7.015], [1.972, 3.97, -6.934], [-1.987, 4.01, -6.915], [-7.861, 7.862, -5.61], [-7.861, 11.792, -5.61], [-3.93, 3.931, -5.61], [-3.93, 7.862, -5.61], [0.0, 0.0, -5.61], [0.0, 3.931, -5.61], [-7.861, 9.827, -4.171], [-7.861, 13.758, -4.171], [-3.93, 5.896, -4.171], [-3.93, 9.827, -4.171], [0.0, 1.965, -4.171], [0.0, 5.896, -4.171], [-5.896, 13.758, -2.731], [-9.826, 13.758, -2.731], [-1.965, 9.827, -2.731], [-5.896, 9.827, -2.731], [1.965, 5.896, -2.731], [-1.965, 5.896, -2.731], [-5.896, 11.792, -1.39], [-9.826, 11.792, -1.39], [-1.965, 7.862, -1.39], [-5.896, 7.862, -1.39], [1.965, 3.931, -1.39], [-1.965, 3.931, -1.39], [-7.861, 7.862, -0.048], [-7.861, 11.792, -0.048], [-3.93, 3.931, -0.048], [-3.93, 7.862, -0.048], [0.0, 0.0, -0.048], [0.0, 3.931, -0.048], [-7.861, 9.827, 1.39], [-7.861, 13.758, 1.39], [-3.93, 5.896, 1.39], [-3.93, 9.827, 1.39], [0.0, 1.965, 1.39], [0.0, 5.896, 1.39], [-5.896, 13.758, 2.83], [-9.826, 13.758, 2.83], [-1.965, 9.827, 2.83], [-5.896, 9.827, 2.83], [1.965, 5.896, 2.83], [-1.965, 5.896, 2.83], [-5.896, 11.792, 4.172], [-9.826, 11.792, 4.172], [-1.965, 7.862, 4.172], [-5.896, 7.862, 4.172], [1.965, 3.931, 4.172], [-1.965, 3.931, 4.172], [-7.861, 7.862, 5.513], [-7.861, 11.792, 5.513], [-3.93, 3.931, 5.513], [-3.93, 7.862, 5.513], [0.0, 0.0, 5.513], [0.0, 3.931, 5.513], [-7.818, 9.83, 6.972], [-7.765, 13.774, 6.954], [-4.028, 5.878, 6.953], [-3.978, 9.821, 6.972], [0.024, 1.973, 6.974], [-0.023, 5.888, 6.974], [-2.06, 5.901, 8.318], [-9.732, 13.756, 8.321], [1.966, 5.898, 8.377], [-9.731, 9.83, 8.433], [-2.063, 9.822, 8.43], [-5.897, 9.826, 8.475], [-2.124, 3.956, 9.702], [2.126, 3.909, 9.703], [-2.246, 7.776, 9.736], [-9.546, 11.875, 9.737], [-5.965, 7.817, 9.815], [-5.831, 11.831, 9.818], [0.003, 3.937, 10.716], [-11.429, 11.922, 11.015], [-0.364, 7.738, 11.014], [-3.932, 11.785, 11.243], [-4.136, 7.66, 11.303], [-7.659, 11.985, 11.309], [0.101, 5.773, 12.518], [-0.09, 2.103, 12.523], [-2.054, 4.113, 12.671], [2.062, 3.767, 12.677], [-7.63, 9.927, 12.736], [-4.156, 9.706, 12.737], [-7.255, 14.124, 12.79], [-4.536, 5.53, 12.791], [-9.298, 10.347, 14.493], [-2.483, 9.303, 14.495], [-5.891, 9.82, 14.503], [0.005, 3.945, 14.64], [-7.859, 7.851, 14.668], [-7.251, 12.212, 14.728], [-4.533, 7.432, 14.736], [-1.327, 6.652, 14.772], [-8.489, 14.979, 14.762], [-3.292, 4.691, 14.763], [-10.458, 13.018, 14.775], [-1.964, 1.982, 14.903], [-5.583, 12.039, 16.831], [-6.202, 7.58, 16.841], [-8.866, 12.65, 16.843], [-2.918, 7.0, 16.862], [0.327, 6.299, 16.882], [-0.321, 1.6, 16.873], [-4.878, 5.025, 16.969], [-1.59, 4.329, 16.982], [-6.91, 14.632, 16.954], [1.591, 3.581, 16.973], [-7.563, 10.066, 16.965], [-4.227, 9.552, 16.979], [-3.267, 4.662, 19.121], [-0.009, 3.963, 19.113], [-2.601, 9.221, 19.135], [-9.178, 10.401, 19.091], [-5.892, 9.799, 19.116], [-8.534, 15.023, 19.078], [-1.309, 6.644, 19.138], [-1.973, 2.001, 19.115], [-4.571, 7.256, 19.145], [-7.218, 12.365, 19.095], [-7.854, 7.833, 19.134], [-10.494, 13.052, 19.09], [0.308, 6.294, 21.32], [-0.354, 1.628, 21.266], [-2.94, 6.94, 21.388], [-5.563, 12.058, 21.291], [-6.196, 7.54, 21.361], [-8.857, 12.72, 21.264], [-1.648, 4.331, 21.305], [1.598, 3.606, 21.249], [-4.91, 4.981, 21.368], [-7.534, 10.1, 21.303], [-4.241, 9.491, 21.347], [-10.809, 10.752, 21.238], [-0.054, 3.956, 23.468], [-8.569, 15.036, 23.378], [-3.295, 4.633, 23.58], [-5.798, 9.82, 23.554], [-2.576, 9.236, 23.658], [-9.208, 10.42, 23.451], [-2.011, 2.012, 23.441], [-10.529, 13.061, 23.397], [-1.315, 6.587, 23.578], [-7.836, 7.828, 23.502], [-4.541, 7.27, 23.632], [-7.215, 12.407, 23.412]]}, "structure_relaxed_in_r2scan": {"lattice_angstrom": [[3.93, 3.931, 0.0], [-11.791, 11.792, 0.0], [1.176, 0.883, 41.799]], "species": ["Sc", "Sc", "Sc", "Sc", "Ru", "Sc", "Ru", "Ru", "Sc", "Ru", "Ru", "Ru", "P", "Sc", "P", "Sc", "P", "Ru", "Ru", "Sc", "Sc", "Sc", "Sc", "P", "Sc", "P", "P", "Ga", "Ga", "Ga", "Ga", "Ga", "Ga", "As", "As", "As", "As", "As", "As", "Ga", "Ga", "Ga", "Ga", "Ga", "Ga", "P", "P", "P", "P", "P", "P", "Ga", "Ga", "Ga", "Ga", "Ga", "Ga", "As", "As", "As", "As", "As", "As", "Ga", "Ga", "Ga", "Ga", "Ga", "Ga", "P", "P", "P", "P", "P", "P", "Ga", "Ga", "Ga", "Ga", "Ga", "Ga", "As", "As", "As", "As", "As", "As", "Ga", "Ga", "Ga", "Ga", "Ga", "Ga", "P", "P", "P", "P", "P", "P", "Ga", "Ga", "Ga", "Ga", "Ga", "Ga", "As", "As", "As", "As", "As", "As", "Ga", "Ga", "Ga", "Ga", "Ga", "Ga", "P", "P", "P", "P", "P", "P", "Ga", "Ga", "Ga", "Ga", "Ga", "Ga", "As", "As", "Sc", "Sc", "As", "As", "As", "As", "Ru", "Ru", "Ru", "Ru", "Sc", "Sc", "Sc", "Sc", "Ru", "Ru", "Sc", "Sc", "Ru", "Ru", "Ru", "Ru", "Ru", "Ru", "Sc", "Sc", "Sc", "Sc", "Sc", "Sc", "Ru", "Ru", "Ru", "Ru", "Ru", "Ru", "Sc", "Sc", "Sc", "Sc", "Sc", "Sc", "Ru", "Ru", "Ru", "Ru", "Ru", "Ru", "Sc", "Sc", "Sc", "Sc", "Sc", "Sc", "Ru", "Ru", "Ru", "Ru", "Ru", "Ru", "Sc", "Sc", "Sc", "Sc", "Sc", "Sc"], "cartesian_positions_angstrom": [[-8.638, 9.209, -16.357], [0.449, 2.762, -16.322], [-2.106, 8.003, -16.081], [-5.214, 8.643, -16.021], [2.312, 4.761, -16.154], [-2.92, 3.426, -16.147], [-10.154, 11.794, -16.166], [-6.704, 11.198, -16.053], [-8.314, 13.822, -16.198], [-4.093, 6.034, -15.765], [-3.362, 10.723, -15.892], [-0.925, 5.297, -15.916], [-6.504, 13.189, -14.512], [-0.125, 0.559, -14.112], [-6.985, 9.1, -14.24], [-8.615, 11.258, -14.086], [-1.008, 3.166, -14.262], [1.848, 2.306, -13.886], [-0.998, 7.614, -13.646], [-5.135, 11.1, -13.788], [-5.788, 6.264, -13.611], [0.709, 5.41, -13.813], [-2.53, 5.169, -13.491], [-3.438, 7.724, -13.748], [-7.746, 13.814, -12.408], [-10.038, 12.223, -12.226], [2.026, 3.945, -12.188], [-7.369, 7.633, -11.452], [-0.314, 7.778, -11.344], [-0.269, 4.14, -11.31], [-4.669, 7.76, -11.243], [-7.622, 11.442, -11.233], [-0.085, 0.258, -10.697], [-3.922, 9.7, -9.856], [-3.915, 5.836, -9.866], [-0.028, 5.978, -9.689], [-7.812, 9.542, -9.803], [-7.824, 13.682, -9.664], [-0.087, 2.305, -9.584], [-1.956, 9.736, -8.375], [-5.843, 9.775, -8.343], [-2.011, 5.93, -8.311], [1.881, 5.98, -8.199], [-9.756, 9.759, -8.295], [-9.831, 13.798, -8.267], [-5.889, 11.739, -6.951], [-9.818, 11.776, -6.974], [-1.97, 7.855, -6.936], [-5.894, 7.807, -6.986], [1.973, 3.966, -6.925], [-1.983, 4.0, -6.902], [-7.861, 7.862, -5.61], [-7.861, 11.792, -5.61], [-3.93, 3.931, -5.61], [-3.93, 7.862, -5.61], [0.0, 0.0, -5.61], [0.0, 3.931, -5.61], [-7.861, 9.827, -4.171], [-7.861, 13.758, -4.171], [-3.93, 5.896, -4.171], [-3.93, 9.827, -4.171], [0.0, 1.965, -4.171], [0.0, 5.896, -4.171], [-5.896, 13.758, -2.731], [-9.826, 13.758, -2.731], [-1.965, 9.827, -2.731], [-5.896, 9.827, -2.731], [1.965, 5.896, -2.731], [-1.965, 5.896, -2.731], [-5.896, 11.792, -1.39], [-9.826, 11.792, -1.39], [-1.965, 7.862, -1.39], [-5.896, 7.862, -1.39], [1.965, 3.931, -1.39], [-1.965, 3.931, -1.39], [-7.861, 7.862, -0.048], [-7.861, 11.792, -0.048], [-3.93, 3.931, -0.048], [-3.93, 7.862, -0.048], [0.0, 0.0, -0.048], [0.0, 3.931, -0.048], [-7.861, 9.827, 1.39], [-7.861, 13.758, 1.39], [-3.93, 5.896, 1.39], [-3.93, 9.827, 1.39], [0.0, 1.965, 1.39], [0.0, 5.896, 1.39], [-5.896, 13.758, 2.83], [-9.826, 13.758, 2.83], [-1.965, 9.827, 2.83], [-5.896, 9.827, 2.83], [1.965, 5.896, 2.83], [-1.965, 5.896, 2.83], [-5.896, 11.792, 4.172], [-9.826, 11.792, 4.172], [-1.965, 7.862, 4.172], [-5.896, 7.862, 4.172], [1.965, 3.931, 4.172], [-1.965, 3.931, 4.172], [-7.861, 7.862, 5.513], [-7.861, 11.792, 5.513], [-3.93, 3.931, 5.513], [-3.93, 7.862, 5.513], [0.0, 0.0, 5.513], [0.0, 3.931, 5.513], [-7.816, 9.829, 6.967], [-7.764, 13.769, 6.946], [-4.029, 5.884, 6.946], [-3.976, 9.824, 6.967], [0.026, 1.969, 6.956], [-0.028, 5.892, 6.957], [-2.058, 5.904, 8.317], [-9.735, 13.747, 8.316], [1.964, 5.894, 8.358], [-9.734, 9.826, 8.438], [-2.059, 9.824, 8.439], [-5.896, 9.825, 8.482], [-2.1, 3.953, 9.671], [2.097, 3.905, 9.671], [-2.228, 7.789, 9.728], [-9.566, 11.862, 9.726], [-5.965, 7.827, 9.821], [-5.828, 11.823, 9.82], [-0.002, 3.936, 10.741], [-11.479, 11.929, 10.975], [-0.314, 7.724, 10.977], [-3.931, 11.787, 11.258], [-4.121, 7.649, 11.298], [-7.674, 11.996, 11.293], [0.117, 5.776, 12.552], [-0.11, 2.092, 12.551], [-2.046, 4.109, 12.662], [2.045, 3.767, 12.659], [-7.646, 9.951, 12.729], [-4.146, 9.694, 12.732], [-7.294, 14.143, 12.772], [-4.503, 5.5, 12.782], [-9.321, 10.327, 14.474], [-2.47, 9.329, 14.484], [-5.898, 9.826, 14.458], [-0.003, 3.941, 14.659], [-7.859, 7.858, 14.662], [-7.271, 12.246, 14.719], [-4.513, 7.408, 14.722], [-1.323, 6.65, 14.775], [-8.467, 14.976, 14.773], [-3.314, 4.697, 14.78], [-10.461, 13.025, 14.776], [-1.967, 1.978, 14.889], [-5.576, 12.055, 16.815], [-6.21, 7.585, 16.825], [-8.851, 12.671, 16.865], [-2.939, 6.991, 16.875], [0.324, 6.287, 16.891], [-0.322, 1.6, 16.883], [-4.902, 5.021, 16.981], [-1.613, 4.325, 16.982], [-6.885, 14.644, 16.968], [1.611, 3.57, 16.974], [-7.554, 10.086, 16.954], [-4.238, 9.554, 16.961], [-3.272, 4.658, 19.115], [-0.012, 3.952, 19.111], [-2.612, 9.221, 19.118], [-9.165, 10.423, 19.094], [-5.889, 9.818, 19.094], [-8.529, 15.031, 19.084], [-1.312, 6.628, 19.134], [-1.973, 1.99, 19.122], [-4.572, 7.259, 19.14], [-7.209, 12.385, 19.108], [-7.851, 7.852, 19.124], [-10.489, 13.058, 19.108], [0.307, 6.286, 21.311], [-0.36, 1.624, 21.28], [-2.933, 6.939, 21.359], [-5.552, 12.07, 21.295], [-6.19, 7.548, 21.332], [-8.858, 12.736, 21.281], [-1.657, 4.324, 21.297], [1.61, 3.601, 21.265], [-4.897, 4.971, 21.34], [-7.524, 10.114, 21.298], [-4.231, 9.495, 21.321], [-10.821, 10.767, 21.261], [-0.061, 3.965, 23.467], [-8.568, 15.047, 23.424], [-3.286, 4.64, 23.563], [-5.793, 9.822, 23.52], [-2.562, 9.22, 23.603], [-9.2, 10.437, 23.462], [-2.02, 2.025, 23.444], [-10.532, 13.07, 23.42], [-1.32, 6.605, 23.549], [-7.811, 7.814, 23.475], [-4.525, 7.248, 23.575], [-7.208, 12.421, 23.429]]}}], "notes_on_the_results": {"notes": ["in cells 1, 2, 3 and 4 the two interfaces together are rich in the semiconductor's anions, as the search could choose among a face's endings and add atoms; a real contact with fewer to draw on could have another barrier", "in all of its cells the two crystals have mixed, so the interface isn't abrupt: the barrier there is that of the mixed layer found, and not of the contact's own crystal and face, and the interface energy includes the heat of that reaction, as far as this thin cell and short search let it go", "the search could add or remove atoms at the chemical potentials given, as if from a reservoir, and the interface energy includes what that gained; had the two crystals been their only source, with pure elements left over or the alloy's proportions shifted, the same cells would give 0.26 J/m², or less if those elements reacted in turn", "along (001) this ordered alloy is a stack of pure planes, and the search tried only three of each face's four endings, so which parent compound's layer meets the contact, and a surplus of up to a plane, may come from that limit or from only a slight preference"]}, "run_times": ["structure search with the learned potential PET-MAD, 4 runs (169 to 197 atoms): 490 to 688 s each on 16 vCPUs (AMD EPYC, Intel Xeon).", "r²SCAN relaxation in our DFT code, 3 runs (169 to 190 atoms): 310 to 630 s each on 16 vCPUs (AMD EPYC, Intel Xeon).", "r²SCAN single point in our DFT code (190 atoms): 237 s on 60 vCPUs (AMD EPYC).", "r²SCAN single point in our DFT code, 3 runs (169 to 197 atoms): 184 to 385 s each on 60 vCPUs (AMD EPYC, Intel Xeon).", "r²SCAN relaxation in our DFT code (197 atoms): 461 s on 60 vCPUs (Intel Xeon)."]}